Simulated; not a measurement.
{"property": "XPS core-level shifts at a defect", "host": "β-Ga₂O₃", "formula": "Ga2O3", "space_group": "C2/m", "defect": "Cl on a site of O next to Zn on a site of Ga", "symbol": "Cl_O–Zn_Ga(0)", "charge": 0, "series": ["Core-level shifts of Cl in β-Ga₂O₃", "Core-level shifts of Zn in β-Ga₂O₃", "Core-level shifts of the host's atoms around a guest on a site of O next to Zn on a site of Ga in β-Ga₂O₃"], "method": "Every value is calculated by DFT, and not measured, in the plane-wave PAW program VASP 6.6.1. The cell has 170 sites, on a lattice from r²SCAN in our DFT code, with one mean-value k-point, a cutoff of 410 eV, a finer grid for the density than usual and the PAW files Cl_GW, Ga_d_GW, O and Zn. The start is the lowest state of this charge in an earlier search of many sites, shapes and spins, in r²SCAN and HSE06. Its relaxation is in the meta-GGA r²SCAN, as a closed shell. That state's bonds, charges and core levels are used to choose at most three atoms, within 5.5 Å of the defect. On that structure, r²SCAN, the screened hybrid HSE06 and the GGA PBEsol give each one's binding energy as the difference of two total energies (ΔSCF), without and with a whole core hole. Its electron leaves the cell, the valence electrons relax, and the atoms and the other core electrons are held. The hole has no spin, and there is no spin–orbit coupling. Such an energy holds a constant of the PAW file, so only its shift is given, from a reference in the same supercell. Our own code aligns each cell with the perfect one by its far atoms' core levels, and takes out the potential of a charged defect's images, as Kumagai and Oba's point charges (Phys. Rev. B 89, 195205) in the crystal's calculated static permittivity. Bader charges are from critic2, with the smooth valence density summed in the whole density's basins, so they can differ from all-electron ones. The warm-ups start from neutral atoms' density, which in a charged cell draws a harmless warning from VASP's mixer (BRMIX).", "definitions": "A positive shift is to a higher binding energy. It's that between two peaks of one sample, with one Fermi level, in the limit of few defects. A defect that moves the Fermi level also moves all the peaks together, which isn't counted. A charged defect's own potential is counted, with no screening by free carriers or by a nearby defect of the other sign. The initial-state part is from the Kohn–Sham core level in the ground state, and the screening part is the rest, which is negative where the electrons screen the hole better than at the reference. The final state is the one that an SCF with a closed shell reached, and there are no satellites, widths or intensities. Few atoms lie beside a dilute defect, so a shift doesn't show that its peak could be seen. A small v is a vacancy.", "lab_check": "This method missed its lab check, whose mark was a mean miss of 25%. On 36 shifts of a host's atom with one or two known bonds changed, r²SCAN's mean miss was 0.63 eV, or 56% of the measured shifts' mean size (59% in HSE06 and 52% in PBEsol). Of the 34 that were measured at 0.3 eV or more, it gave 33 the right sign and 1 almost no shift, but it gave the smaller shift of Si–H in silicon the wrong sign. All are lines of O, C, Si, Ge or As, so no metal's line was checked, and none was measured at a lone defect in a bulk crystal. They are of the same bond at a surface, at an interface or in a film, where its strain, screening and charge differ. Our shift was too large in 13 of the 14 where our defect was charged (mostly O–H), and too small in 15 of the 22 where it was neutral. On 6 shifts between two forms of a guest, mostly in heavily doped or implanted samples, r²SCAN's mean miss was 2.55 eV (89%), with every sign right. Most of that miss is from two shifts in SiO₂ between forms of opposite charge, which it made about 2.5 times too large.", "known_error": "In our tests in r²SCAN, a cell about twice as large moved 35 shifts at 16 charged defects by a mean 0.02 eV (1.5% of their mean size) and at most 0.08, and 12 shifts at 6 neutral ones by a mean 0.04 eV (6%) and at most 0.15, at a deep defect in silicon. A cutoff of 600 eV with harder PAW files for the light elements moved 20 shifts by a mean 0.01 eV (0.7%). Like atoms' core levels in the perfect cells differ by up to 0.04 eV, and mostly by under 0.01, so a shift of under 0.1 eV means little. Searching 61 defects again, with three times the random moves, found a lower state at 7 of their 183 stable charges (4%).", "lines": [{"line": "Cl 2p", "atom": "Cl1", "which": "the defect's own Cl", "neighbours_in_r²SCAN": "2 Ga at 2.34 to 2.35 Å, 1 Zn at 2.35 Å and 5 O at 2.87 to 2.90 Å", "Bader_charge_in_r²SCAN_e": -0.64, "against": "the line of Cl_O(+1) in the same crystal", "shift_eV": {"r²SCAN": -0.74, "HSE06": -0.75, "PBEsol": -0.71}, "agreement_between_methods": "The three methods agree on the sign. They span 0.04 eV, or 5% of their mean size.", "parts_in_r²SCAN_eV": {"initial_state": -0.74, "screening": 0.0}, "alignment_and_images_included_in_r²SCAN_eV": -0.33, "reference_sites_in_r²SCAN": [{"neighbours": "3 Ga at 2.27 to 2.39 Å and 5 O at 2.84 to 2.88 Å", "Bader_charge_e": -0.63}]}, {"line": "Zn 2p", "atom": "Zn2", "which": "the defect's own Zn", "neighbours_in_r²SCAN": "3 O at 1.86 to 1.89 Å and 1 Cl at 2.35 Å", "Bader_charge_in_r²SCAN_e": 1.28, "against": "the line of Zn_Ga(-1) in the same crystal", "shift_eV": {"r²SCAN": 0.99, "HSE06": 0.99, "PBEsol": 0.99}, "agreement_between_methods": "The three methods agree on the sign. They span 0.00 eV, or 0% of their mean size.", "parts_in_r²SCAN_eV": {"initial_state": 1.49, "screening": -0.5}, "alignment_and_images_included_in_r²SCAN_eV": 0.37, "reference_sites_in_r²SCAN": [{"neighbours": "6 O at 2.00 to 2.21 Å", "Bader_charge_e": 1.38}]}, {"line": "O 1s", "atom": "O4", "which": "the O whose bonds the defect changes most, or one of several such, which is on or near a site of its own, 1.9 Å from the nearest part of the defect", "neighbours_in_r²SCAN": "2 Ga at 1.81 to 1.87 Å and 1 Zn at 1.86 Å", "Bader_charge_in_r²SCAN_e": -1.28, "against": "the line of O on the same kind of site in the perfect crystal", "shift_eV": {"r²SCAN": -0.55, "HSE06": -0.58, "PBEsol": -0.51}, "shift_from_the_mean_line_of_all_its_sites_eV": {"r²SCAN": -0.43, "HSE06": -0.45, "PBEsol": -0.4}, "agreement_between_methods": "The three methods agree on the sign. They span 0.07 eV, or 13% of their mean size.", "parts_in_r²SCAN_eV": {"initial_state": -0.55, "screening": 0.0}, "alignment_and_images_included_in_r²SCAN_eV": 0.03, "reference_sites_in_r²SCAN": [{"share": 0.33, "neighbours": "4 Ga at 1.87 to 2.08 Å", "Bader_charge_e": -1.31, "shift_from_the_mean_eV": 0.1}, {"is_this_atom's": true, "share": 0.33, "neighbours": "3 Ga at 1.84 to 1.94 Å", "Bader_charge_e": -1.3, "shift_from_the_mean_eV": 0.12}, {"share": 0.33, "neighbours": "3 Ga at 1.84 to 1.94 Å", "Bader_charge_e": -1.3, "shift_from_the_mean_eV": -0.22}]}], "structure_in_r²SCAN": {"shape": "One Cl lies 0.35 Å from a 3-fold site of O, with 2 Ga at 2.34 to 2.35 Å, 1 Zn at 2.35 Å and 5 O at 2.87 to 2.90 Å. One Zn lies 0.63 Å from a 4-fold site of Ga, with 3 O at 1.86 to 1.89 Å and 1 Cl at 2.35 Å. Those two atoms are 2.35 Å apart. The site of O that holds Cl is of kind 3 of 3, which has 3 Ga at 1.84 to 1.94 Å in the perfect crystal. The site of Ga that holds Zn is of kind 1 of 2, which has 4 O at 1.84 to 1.87 Å in the perfect crystal.", "largest_force_eV_per_Å": 0.02, "triplet_above_the_closed_shell_at_this_structure_and_k_point_eV": 3.59, "nearest_and_most_shifted_atoms": {"columns": "atom, x, y and z (Å from the defect's middle), Bader charge (e), and initial-state shift (eV; Cl 2p, Ga 2p, O 1s and Zn 2p) from its own site in the perfect crystal, or for one of the defect's own atoms from its reference", "rows": ["Cl1 0.491 -0.002 1.067 -0.64 -0.74", "Zn2 -0.491 0.002 -1.066 +1.28 +1.49", "O3 -1.351 1.635 -0.807 -1.28 -0.54", "O4 -1.347 -1.633 -0.805 -1.28 -0.55", "O5 1.187 0.000 -1.943 -1.29 -0.35", "Ga6 -0.186 1.656 2.580 +1.96 +0.46", "Ga7 -0.180 -1.660 2.588 +1.96 +0.46", "O8 2.685 -1.533 0.042 -1.29 -0.10", "O9 2.683 1.537 0.038 -1.29 -0.10", "O10 -0.308 0.002 3.830 -1.30 +0.31", "O11 -2.986 0.006 -2.514 -1.31 -0.08", "O12 -0.639 1.501 -3.529 -1.30 +0.04", "O13 -0.644 -1.497 -3.534 -1.30 +0.05", "O14 1.747 1.555 3.159 -1.31 +0.10", "O15 1.749 -1.552 3.166 -1.31 +0.09", "Ga16 -1.674 0.004 -3.842 +1.89 +0.04", "O17 -2.030 -1.529 2.109 -1.29 +0.21", "O18 -2.035 1.530 2.106 -1.29 +0.20"]}, "references": {"Cl_O(+1)": "One Cl lies 0.37 Å from a 3-fold site of O, with 3 Ga at 2.27 to 2.39 Å and 5 O at 2.84 to 2.88 Å. The site of O that holds Cl is of kind 3 of 3, which has 3 Ga at 1.84 to 1.94 Å in the perfect crystal.", "Zn_Ga(-1)": "One Zn lies on a 6-fold site of Ga, with 6 O at 2.00 to 2.21 Å. The site of Ga that holds Zn is of kind 2 of 2, which has 6 O at 1.94 to 2.07 Å in the perfect crystal."}, "primitive_cell_Å": ["0.0000 3.0398 0.0000", "-1.3888 0.0000 5.6410", "6.1283 -1.5199 0.0022"], "supercell_matrix": [[-2, -2, -1], [-4, 1, 0], [1, -1, -2]], "nearest_image_Å": 12.6}, "run_times": ["r²SCAN relaxation in VASP, with core levels and a triplet's single point, 3 runs (170 atoms): 1,402 to 2,525 s each on 16 vCPUs (AMD EPYC, Intel Xeon).", "r²SCAN relaxation of the perfect cell in VASP, with core levels (170 atoms): 1,010 s on 16 vCPUs (AMD EPYC).", "r²SCAN single point in VASP, and its Bader charges in critic2, 4 runs (170 atoms): 614 to 824 s each on 16 vCPUs (AMD EPYC, Intel Xeon).", "r²SCAN single points without a core hole and with each, in VASP, from a semilocal warm-up, 4 runs (170 atoms): 544 to 2,074 s each on 16 vCPUs (AMD EPYC, Intel Xeon).", "HSE06 single point without a core hole, in VASP, from a semilocal warm-up, 4 runs (170 atoms): 2,408 to 3,695 s each on 16 vCPUs (AMD EPYC, Intel Xeon).", "HSE06 single point with a core hole, in VASP, from a semilocal warm-up, 8 runs (170 atoms): 2,254 to 4,122 s each on 16 vCPUs (AMD EPYC, Intel Xeon).", "PBEsol single points without a core hole and with each, in VASP, from a semilocal warm-up, 4 runs (170 atoms): 425 to 1,702 s each on 16 vCPUs (AMD EPYC, Intel Xeon).", "PBEsol single point without a core hole, in VASP, from a semilocal warm-up (170 atoms): 371 s on 16 vCPUs (AMD EPYC)."]}